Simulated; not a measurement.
{"formula": "CuGa2O4", "space_group": "I4_1/amd", "property": "relaxed structure and formation energy", "method": {"name": "r²SCAN", "program": "dft", "known_error": "On oxides and halides in our tests, it missed measured formation enthalpies by 0.07 eV per atom and volumes by 1% on average. Its competing phases and elements may have used any of our builds. Put on one zero, their energies agreed within 0.13 meV per atom in nine of ten, but about one magnetic run in fifty ended in another state."}, "notes": ["A learned potential took the relaxation's first steps, and DFT finished it. No distortion of lower symmetry was looked for, except any that an order of spins or orbitals brings, so the crystal may be unstable against one.", "The hull is built from a list of measured and predicted phases of these elements, in the same method. Most of those were relaxed by a learned potential and then loosely by DFT, which in a few left the potential's cell as it was.", "In our tests the cohesive energies of 22 transition metals missed by 0.4 eV per atom on average, and a compound carries its elements' errors in proportion.", "The formation energy is relative to fcc Cu, α-Ga and O₂ molecules.", "Its gap is called direct or indirect in the zone of the magnetic cell, which is 4 times as large as the crystal's primitive cell and folds its bands.", "r²SCAN can choose the wrong magnetic order, or give one to a crystal that really has none."], "caution": "Some of these results are doubtful; see the notes after them.", "values": {"formation_energy_eV_per_atom": -1.638, "energy_above_hull_meV_per_atom": 73, "cohesive_energy_eV_per_atom": 4.63, "band_gap_eV": 0.54, "gap_is_direct": true, "least_direct_gap_eV": 0.54, "density_g_per_cm3": 6.21, "volume_Å3_per_atom": 10.2, "magnetic_order": "antiferromagnetic", "kind_of_order_is_decided_in_this_method": true, "net_moment_μB_per_formula_unit": 0.0, "dimensions_of_bonding": 3, "is_polar": false, "nearest_neighbours_Å": {"Cu–O": 1.97, "Ga–O": 1.98}, "neighbours": {"Cu": "4 O at 1.97 Å [CuO₄ tetrahedron, angles 104 to 121°]", "Ga": "6 O (2 at 1.98 and 4 at 2.00 Å) [GaO₆ octahedron, angles 82 to 98°]", "O": "1 Cu at 1.97 Å and 3 Ga (1 at 1.98 and 2 at 2.00 Å)"}, "shortest_distances_of_other_pairs_Å": {"Ga–Ga": 2.9, "Cu–Ga": 3.3, "Cu–Cu": 3.6}, "lowest_mixture_of_other_formulas": [{"formula": "Ga2O3", "space_group": "C2/m", "share_of_atoms": 0.714, "formation_energy_eV_per_atom": -2.087, "structure_is_from": "the Materials Project"}, {"formula": "CuO", "space_group": "C2/c", "share_of_atoms": 0.286, "formation_energy_eV_per_atom": -0.771, "structure_is_from": "the Materials Project"}], "energy_above_that_mixture_meV_per_atom": 73}, "measured": ["Measured on CuGa2O4 (spinel, Fd-3m): density 6.17 g/cm³ (X-ray density).", "Measured on CuGa2O4 (Fd-3m): formation enthalpy -1228 kJ/mol (298 K).", "Measured on CuGa2O4 (amorphous): optical gap 3.59 eV (film, as-deposited by RF sputtering, not crystallized, Tauc plot)."], "structure": {"origin_choice": 2, "cell": {"a": 6.041, "c": 7.828}, "sites": [["Cu", "4a", 0, 0.75, 0.125], ["Ga", "8d", 0, 0, 0.5], ["O", "16h", 0, 0.0337, 0.2488]], "relaxed_in": "r²SCAN", "before_relaxation": {"source": "a calculated one from the Alexandria database", "space_group": "Fd-3m", "origin_choice": 2, "cell": {"a": 8.439}, "sites": [["Cu", "8a", 0.125, 0.125, 0.125], ["Ga", "16d", 0.5, 0.5, 0.5], ["O", "32e", 0.2616, 0.2616, 0.2616]]}}, "notes_on_the_results": {"notes": ["The crystal's relaxation began in space group Fd-3m with 14 atoms in the primitive cell, and didn't keep that symmetry.", "Through its 4 O, Cu shares corners with 12 Ga. Through its 6 O, Ga shares edges with 6 Ga, and corners with 6 Cu.", "Another structure of this formula, one from the Materials Project in space group Imma, lies 38 meV per atom below the crystal. That structure has a formation energy of −1.676 eV per atom and 10.2 Å³ per atom, and is listed with 14 atoms in its primitive cell. On its own mesh of k-points, that structure's gap is 0.8 eV in r²SCAN (a full calculation may find another magnetic order, and a gap that differs by about 1 eV).", "Without a U, the gap in r²SCAN of a compound with moments on an open d shell can be several times too narrow."]}, "run_times": {"relaxation_and_ground_state": ["The learned potential PET-MAD, first guess at the structure, which DFT may not use (14 atoms): 17 s on 4 vCPUs (AMD EPYC).", "r²SCAN single point, 2 runs (14 atoms, spin-polarised): 12 s (4×4×4 k-mesh) and 30 s (6×6×6 k-mesh, light settings) on 4 vCPUs (AMD EPYC).", "r²SCAN relaxation, 8 runs (spin-polarised): from 10 s (14 atoms, 7×7×7 k-mesh, 5 steps) to 3.2 min (56 atoms, 128 k-points, 5 steps) on 16 vCPUs (AMD EPYC), summing to 7.9 min.", "r²SCAN single point, 13 runs (14 atoms): from 6 s (6×6×6 k-mesh, light settings) to 15 s (9×9×9 k-mesh, spin-polarised) on 4 vCPUs (AMD EPYC), summing to 2.2 min.", "r²SCAN single point, 9 runs (spin-polarised): from 8 s (28 atoms, 108 k-points, light settings) to 55 s (56 atoms, 128 k-points) on 16 vCPUs (AMD EPYC), summing to 3.9 min.", "r²SCAN single point with band energies, 3 runs (56 atoms, 128 k-points, spin-polarised): from 54 s (bands at 11 k-points) to 2.1 min (bands at 78 k-points) on 16 vCPUs (AMD EPYC), summing to 3.9 min.", "Together these used 4.4 vCPU-hours."]}}